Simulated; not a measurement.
{"step": "Ni(Me-amd)2* → Ni(Me-amd)* + Me-amd*", "covered_by": "H*, 18 in the cell, or 11.0 a nm²", "abbreviations": {"Me-amd": "N,N'-dimethylacetamidinate, C4H9N2"}, "face": "NiAl(110)", "about": "Part of a network of reactions for the thermal atomic layer deposition of NiAl on itself. The slab was cut from the crystal at rev-vdW-DF2's lattice (a = 2.881 Å), and is 6.2 Å thick, with its lowest 50% of atoms held and Al and Ni outermost. In rev-vdW-DF2 it had the lowest surface energy of 8 endings of 5 low-index faces that aren't polar, each in its smallest cell, at chemical potentials midway between those of the film's equilibria with its two neighbouring solids. In rev-vdW-DF2's tests of this slab with Cl, CO and an adatom, a finer k-mesh than the energies' moved an energy of adsorption by up to 0.02 eV (1.2%), a wider cell (where the site was the same) by 0.01 eV (1.1%), and more held layers by 0.04 eV (2.9%), where the percentages are of those energies' mean size.", "method": "Plane-wave PAW DFT in our DFT code. rev-vdW-DF2 made the structures and vibrations, from starts that learned potentials proposed, and r²SCAN+rVV10, optB88-vdW and RPBE are single points on those structures. optB88-vdW is close kin to rev-vdW-DF2, so their agreement shows little. RPBE has no dispersion, so it binds large fragments too weakly, to the slab and to each other. A star marks what is adsorbed. Energies are electronic, with no zero-point energy unless they say so. PET-MAD ran with D3 dispersion. The slab is Al56Ni56, with its lowest 56 atoms held, in a cell of 1.64 nm² by 25 Å, with a dipole correction. Its k-mesh is 2×2 shifted for structures and 3×3 for energies, which are extrapolated from a Gaussian smearing of 0.2 eV. Each energy had a search for lower electronic states. rev-vdW-DF2's also tested for a magnet, and the other methods have spin only where it found one. In a bond or a structure the slab's atoms are marked (s) and the layer's (l), and z is from the slab's highest atom under the layer alone. Atoms count as bonded within 1.22 times the sum of their covalent radii plus 0.1 Å, and hollows of different stacking aren't told apart. Wavenumbers are with the slab held still, so by the reduced mass the stretch of a bond to one of its atoms is too low, by up to about half where that atom is much the lighter. The layer is held still too, so the stretch of a heavy atom's bond to one of its light atoms can be several times too low. The layer's copies are spectators, and whatever the equation names is added to them. Every structure has that same count, which stay whole on the slab but are arranged anew, and its energy is taken against the layer alone, as its own search arranged it, which needn't be the lowest way. What is added can squeeze the spectators into the rest of a small cell, which can cost more than on a wide face at this coverage. Only a metal atom that is added, bare or in a complex, may bond to spectators, and not if one of its ligands is their like. Any other bond to one counts as another species, and so as another step. Whether such a layer would form, or last at a process's temperature, isn't tested here. Each reactant and product is at its lowest found, in a cell of its own with the whole layer. But Ni(Me-amd)2* was sought by landing the free molecule, so a lower form may lie behind a barrier. A path may pass through such a form, and the values still count from the given one.", "the_layer_alone_in_rev-vdW-DF2": {"copies_by_their_bonds": {"H to 1 Al and 2 Ni": 13, "H to 1 Al and 1 Ni": 3, "H to 2 Al and 1 Ni": 2}}, "search": "The learned potential PET-MAD began 32 scans, tried tops in 112 further arrangements of the spectators, and refined the lowest. Another search began from a low pose of Ni(Me-amd)2* that DFT had relaxed. DFT tried only the lowest few paths, and a lower one may exist. Moves between sites, of the spectators too, are taken to be faster than the step.", "known_errors": ["Against 15 barriers of small molecules on Ru, Rh, Ir and NiAl, derived from measurements (three are those of functionals that match molecular beams, one of them RPBE), the mean absolute error was 0.41 eV (46% of the mean size) in rev-vdW-DF2, 0.50 (55%) in r²SCAN+rVV10, 0.35 (39%) in optB88-vdW and 0.16 (18%) in RPBE. On average rev-vdW-DF2 put the 7 from the gas 0.56 eV (77%) too low, the 5 splittings on the surface 0.29 eV (31%) too low and the 3 recombinations 0.28 eV (22%) too high. In rev-vdW-DF2, 29 differences between them of over 0.2 eV (0.87 on average) were 58% off, and 86% had the right sign. So rev-vdW-DF2 missed our pass mark (0.2 eV and 25%, with differences under 50% off and 85% right in sign). RPBE met it. Trends between faces are barely tested. No measured case had a halogen, a precursor or a large ligand, or was on Mo or a silicide.", "In all 26 whole reactions that were checked against tabulated enthalpies (of metal halides, carbonyls and RuO₄), all four methods put the way from the gaseous precursor to the film too far uphill, by a mean 1.6 to 1.9 eV a molecule (47% to 57% of the mean size). Their spread doesn't show this error, and how it's shared among the steps is unknown.", "That check is of clean faces. Among spectators only two values were checked, water's binding among O on Ru and CO's barrier to burning among O on Rh (with 0.44 of a layer, against the measured 0.5), and the mean absolute error was 0.18 eV (20% of the mean size) in rev-vdW-DF2, 0.33 (37%) in r²SCAN+rVV10, 0.18 (21%) in optB88-vdW and 0.27 (30%) in RPBE. These are too few for a pass.", "A lower arrangement may exist. A fragment that is no step's reactant has seldom had such a start.", "Of 161 random states and tops on covered faces, a search twice as long from another seed found one lower by over 0.1 eV for 29 (18%), by 1.12 eV at most, and only a higher one for 25. It found one for 1 of the 2 that had none.", "In 14 random cases with no spin in the narrower cells, VASP's r²SCAN+rVV10 gave the saddles' heights over their two ends within 0.008 eV of this program's on average (1.0% of their mean size), and 0.04 eV at worst."], "outcome": "The top is a saddle that was converged on DFT's forces, with a negative curvature along its mode. DFT relaxations from its two sides gave the structures before and after it. Those could stop at 0.05 eV/Å, so either may be a shelf and no true minimum.", "top_above_the_reactants_eV": {"covered": {"rev-vdW-DF2": 1.33, "r²SCAN+rVV10": 1.22, "optB88-vdW": 1.32, "RPBE": 1.14, "range": "0.19 eV, 15% of their mean size (0.11 eV without RPBE)"}, "clean": {"rev-vdW-DF2": 0.42, "r²SCAN+rVV10": 0.49, "optB88-vdW": 0.39, "RPBE": 0.38}}, "top_above_the_free_molecule_eV": {"covered": {"rev-vdW-DF2": -2.0, "r²SCAN+rVV10": -2.2, "optB88-vdW": -2.26, "RPBE": 0.55, "range": "2.81 eV, 160% of their mean size (0.26 eV without RPBE)", "signs": "differ, but only by RPBE's"}, "clean": {"rev-vdW-DF2": -2.91, "r²SCAN+rVV10": -2.96, "optB88-vdW": -3.12, "RPBE": -0.6}}, "rise_of_the_top_from_the_clean_face_eV": {"rev-vdW-DF2": 0.91, "r²SCAN+rVV10": 0.76, "optB88-vdW": 0.86, "RPBE": 1.15, "range": "0.39 eV, 42% of their mean size (0.15 eV without RPBE)", "signs": "agree"}, "entrance": "PET-MAD pressed the molecule through the layer onto the slab and lifted it off in several ways, and DFT relaxed only the highest point of the lowest one or two, with the height of its centre held and springs that keep its bonds from stretching far, which can raise it. A point whose layer then moved by over 0.8 Å is passed over, so the easiest way in may be lower. It lay 3.2 Å from the slab, and at -0.77 eV against the free molecule in rev-vdW-DF2. So no clear barrier over the gas was seen, but the potential may hide one further in.", "rates": {"about": "By transition-state theory, at kT/h over the highest in free energy of the top and the two sides, with no tunnelling, diffusion or count of equivalent paths. Where two fragments meet, a constant is per site, and is to be multiplied by both coverages. The adsorbate's atoms vibrate harmonically on a rigid slab, with imaginary modes and those under 50 cm⁻¹ raised to that, which understates the entropy of what is loosely bound. They leave out the layer's own vibrations and the entropy of its arrangements. The products apart have no energy here, so no rise to them is counted.", "°C": [200, 300, 400], "forward": {"rev-vdW-DF2_zero_point_change_to_the_top_eV": -0.05, "rev-vdW-DF2_prefactor_over_the_top_at_300_°C_per_s": "4.8e+13", "log10_rate_constant_per_s": {"rev-vdW-DF2": [0.0, 2.4, 4.1], "r²SCAN+rVV10": [1.2, 3.4, 5.0], "optB88-vdW": [0.1, 2.5, 4.2], "RPBE": [2.0, 4.1, 5.6], "range": [2.0, 1.7, 1.5], "range_without_RPBE": [1.2, 1.0, 0.9]}}, "from_the_gas": {"about": "Of an ideal gas that is trapped at every collision, and then either leaves or takes this step, on 15 sites a nm². It assumes a free way to where the path begins, which may be a ready hole in the layer, so the real chance may be orders of magnitude lower.", "collisions_per_site_and_s_at_10_Pa": [5300.0, 4800.0, 4500.0], "log10_chance_per_collision_if_the_way_in_is_free": {"rev-vdW-DF2": [0.0, 0.0, 0.0], "r²SCAN+rVV10": [0.0, 0.0, 0.0], "optB88-vdW": [0.0, 0.0, 0.0], "RPBE": [-14.8, -13.6, -12.7], "range": [14.8, 13.6, 12.7], "range_without_RPBE": [0.0, 0.0, 0.0]}}}, "in_rev-vdW-DF2": {"apart": {"Ni(Me-amd)2*": "Ni to 2 Al and 2 Ni; N to 1 Al (×4)"}, "along_the_path": {"before": {"eV_against_the_top_on_the_structures_mesh": -0.54, "parting_Ni1–N27_Å": 1.95, "bonded": "Ni to 2 Al and 2 Ni; N to 1 Al (×2); N to 1 Ni"}, "top": {"eV_against_the_top_on_the_structures_mesh": 0.0, "parting_Ni1–N27_Å": 2.15, "bonded": "Ni to 2 Al and 1 Ni; N to 1 Al; N to 1 Al and 1 Ni"}, "after": {"eV_against_the_top_on_the_structures_mesh": -0.3, "parting_Ni1–N27_Å": 3.15, "bonded": "Ni to 2 Al and 2 Ni; N to 1 Al; N to 1 Ni"}}, "at_the_top": {"bonds_to_the_slab_Å": {"Ni1–Al(s)": [2.31, 2.42], "Ni1–Ni(s)": [2.63], "N21–Al(s)": [1.96], "N27–Ni(s)": [2.16], "N27–Al(s)": [2.33]}, "own_bonds_Å": {"Ni1–N6": 2.04, "C2–N6": 1.45, "N6–C7": 1.33, "C7–C8": 1.5, "Ni1–N12": 2.0, "C7–N12": 1.33, "N12–C13": 1.44, "C17–N21": 1.47, "Ni1–C22": 2.3, "N21–C22": 1.35, "C22–C23": 1.51, "Ni1–N27": 2.15, "C22–N27": 1.39, "N27–C28": 1.48}, "bader_charge_e": -1.39, "bader_charges_e": {"Ni1": -0.08, "C2": 0.36, "N6": -1.12, "C7": 1.01, "C8": 0.01, "N12": -1.14, "C13": 0.36, "C17": 0.3, "N21": -1.31, "C22": 0.83, "C23": 0.02, "N27": -1.14, "C28": 0.29}, "work_function_eV": {"the_layer_alone": 4.53, "with_it": 3.68}, "moment_of_the_cell_μB": 0.47, "wavenumbers_cm-1": "43i 48 51 58 69 85 93 107 123 124 142 159 168 172 185 194 195 210 217 233 249 252 263 298 329 332 367 392 489 503 515 534 537 563 584 772 784 930 935 990 1000 1015 1044 1065 1073 1077 1081 1084 1095 1108 1129 1132 1173 1284 1334 1340 1349 1369 1387 1388 1399 1406 1413 1418 1425 1430 1432 1435 1443 1445 1446 1455 1483 1484 1497 2865 2868 2903 2905 2906 2908 2920 2932 2961 2967 2993 2996 2997 3004 3023 3044 3046 3078", "to_the_nearest_spectators_Å": ["H20–H(l) 2.20", "H20–H(l) 2.28", "H3–H(l) 2.41"], "structure_Å": "Ni1 0.00 0.00 1.62; C2 1.15 -2.56 3.37; H3 0.36 -3.22 2.98; H4 1.22 -2.74 4.46; H5 2.10 -2.87 2.91; N6 0.79 -1.18 3.08; C7 1.57 -0.17 3.47; C8 2.75 -0.31 4.38; H9 3.00 0.63 4.88; H10 3.63 -0.61 3.78; H11 2.59 -1.09 5.14; N12 1.20 0.97 2.89; C13 1.83 2.24 3.18; H14 1.34 3.03 2.60; H15 1.74 2.50 4.25; H16 2.91 2.26 2.91; C17 -2.32 3.08 2.65; H18 -2.98 3.03 3.53; H19 -1.28 3.23 2.99; H20 -2.61 3.95 2.06; N21 -2.45 1.87 1.82; C22 -2.05 0.71 2.38; C23 -1.89 0.64 3.88; H24 -1.23 -0.18 4.18; H25 -2.88 0.50 4.36; H26 -1.45 1.57 4.26; N27 -2.10 -0.47 1.64; C28 -2.34 -1.69 2.44; H29 -1.69 -1.76 3.32; H30 -3.40 -1.74 2.74; H31 -2.10 -2.57 1.82; Al(s) 1.51 0.59 -0.17; Al(s) -0.87 -1.01 -0.26; Ni(s) -0.60 1.66 -0.33; Al(s) -3.08 2.12 -0.02; Ni(s) -3.28 -0.46 -0.18; H(l) -4.23 3.59 0.61; H(l) -3.37 5.74 0.87; H(l) 0.61 -3.17 0.58"}}, "notes": ["The two faces' tops are bound in unlike ways, so their difference includes a change of path."], "run_times": ["a search for a fragment's layers with the learned potential PET-MAD (151 atoms): 2,914 s on 16 vCPUs (AMD EPYC).", "anneals by molecular dynamics, and relaxations with a learned potential, and not DFT (130 atoms): 34 s on one shared H100.", "relaxations with a learned potential, and not DFT (130 atoms): 1 s on one shared H100.", "rev-vdW-DF2 relaxation of a slab in our DFT code, 4 runs (130 atoms): 80 to 413 s each on 16 vCPUs (AMD EPYC, Intel Xeon).", "rev-vdW-DF2 single point on a slab in our DFT code, with a search for lower electronic states, 4 runs (130 to 161 atoms): 52 to 1,575 s each on 16 vCPUs (AMD EPYC, Intel Xeon).", "a search for a fragment's poses with the learned potential PET-MAD (143 atoms): 3,121 s on 16 vCPUs (AMD EPYC).", "a search for a step's saddles with the learned potential PET-MAD, 3 runs (143 to 161 atoms): 2,460 to 4,378 s each on 16 vCPUs (AMD EPYC, Intel Xeon).", "a search for a fragment's poses among spectators with the learned potential PET-MAD (161 atoms): 1,813 s on 16 vCPUs (Intel Xeon).", "rev-vdW-DF2 search for a saddle and its ends in our DFT code, with the learned potential PET-MAD choosing the steps, 2 runs (161 atoms): 1,400 to 19,859 s each on 16 vCPUs (AMD EPYC, Intel Xeon).", "r²SCAN+rVV10 single point on a slab in our DFT code, with a search for lower electronic states (130 atoms): 376 s on 16 vCPUs (Intel Xeon).", "optB88-vdW single point on a slab in our DFT code, with a search for lower electronic states (130 atoms): 109 s on 16 vCPUs (Intel Xeon).", "RPBE single point on a slab in our DFT code, with a search for lower electronic states (130 atoms): 45 s on 16 vCPUs (AMD EPYC).", "r²SCAN+rVV10 single point on a slab in our DFT code, with a search for lower electronic states (161 atoms): 208 s on 32 vCPUs (AMD EPYC).", "optB88-vdW single point on a slab in our DFT code, with a search for lower electronic states (161 atoms): 245 s on 32 vCPUs (AMD EPYC).", "RPBE single point on a slab in our DFT code, with a search for lower electronic states (161 atoms): 145 s on 32 vCPUs (AMD EPYC).", "rev-vdW-DF2 force constants of an adsorbate by finite differences in our DFT code, 6 runs (161 atoms): 707 to 2,054 s each on 16 vCPUs (AMD EPYC, Intel Xeon)."]}